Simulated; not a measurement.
{"formula": "Mo3Se4S2", "space_group": "P3m1", "property": "infrared spectrum", "method": {"name": "r²SCAN+rVV10, from the harmonic vibrations at Γ and the Born charges, with the response to a field in r²SCAN", "program": "dft", "known_error": "In our tests of r²SCAN on 200 measured infrared and Raman lines of 41 crystals, half of the frequencies were within 1.6% and nine in ten within 7%, soft ones worst, but no intensity was compared with a measurement."}, "notes": ["By symmetry, the optical modes are 8A1 + 8E, seen in both Raman and infrared spectra.", "Only a few kinds of bond are examined in naming a mode's motion, so it may also stretch others.", "The lines are at their harmonic, transverse frequencies. Stability away from Γ wasn't calculated. Intensities are areas, averaged over directions and for a mole of the formula as it's written. A relative one has the largest as 100. Brackets give the direction of the field that is absorbed. Only the main shares of the kinetic energy are given."], "caution": "Some of these results are doubtful; see the notes after them.", "structure": {"cell": {"a": 3.258, "c": 19.924}, "sites": [["Mo", "1a", 0, 0, 0], ["Mo", "1a", 0, 0, 0.3496], ["Mo", "1b", "1/3", "2/3", 0.6691], ["Se", "1a", 0, 0, 0.5852], ["Se", "1a", 0, 0, 0.7532], ["Se", "1b", "1/3", "2/3", 0.084], ["Se", "1b", "1/3", "2/3", 0.916], ["S", "1b", "1/3", "2/3", 0.2729], ["S", "1b", "1/3", "2/3", 0.4265]], "relaxed_in": "r²SCAN+rVV10", "starting_structure": "a calculated one from the Alexandria database"}, "values": {"infrared_active_lines": 16, "strongest_line_cm-1": 291, "its_intensity_km_per_mol": 120, "total_intensity_km_per_mol": 230, "highest_polar_longitudinal_frequency_cm-1": 458, "lines": [{"frequency_cm-1": 5, "symmetry": "E (⊥ c)", "relative_intensity": 0, "raman_active": true, "kinetic_energy": "Mo 49%, Se 30%, S 21%"}, {"frequency_cm-1": 23, "symmetry": "E (⊥ c)", "relative_intensity": 0, "raman_active": true, "kinetic_energy": "Se 48%, Mo 43%"}, {"frequency_cm-1": 35, "symmetry": "A1 (∥ c)", "relative_intensity": 0, "raman_active": true, "kinetic_energy": "Se 55%, Mo 41%"}, {"frequency_cm-1": 41, "symmetry": "A1 (∥ c)", "relative_intensity": 0, "raman_active": true, "kinetic_energy": "Mo 53%, S 26%, Se 22%"}, {"frequency_cm-1": 170, "symmetry": "E (⊥ c)", "relative_intensity": 0, "raman_active": true, "kinetic_energy": "Se 100%"}, {"frequency_cm-1": 171, "symmetry": "E (⊥ c)", "relative_intensity": 0, "raman_active": true, "kinetic_energy": "Se 100%"}, {"frequency_cm-1": 245, "symmetry": "A1 (∥ c)", "relative_intensity": 0, "raman_active": true, "kinetic_energy": "Se 100%", "motion": "stretches Mo–Se"}, {"frequency_cm-1": 247, "symmetry": "A1 (∥ c)", "relative_intensity": 0, "raman_active": true, "kinetic_energy": "Se 100%", "motion": "stretches Mo–Se"}, {"frequency_cm-1": 275, "symmetry": "E (⊥ c)", "relative_intensity": 0, "raman_active": true, "kinetic_energy": "S 100%", "motion": "stretches Mo–S"}, {"frequency_cm-1": 291, "symmetry": "E (⊥ c)", "relative_intensity": 52, "raman_active": true, "kinetic_energy": "Mo 62%, Se 38%", "motion": "stretches Mo–Se"}, {"frequency_cm-1": 291, "symmetry": "E (⊥ c)", "relative_intensity": 100, "raman_active": true, "kinetic_energy": "Mo 62%, Se 38%", "motion": "stretches Mo–Se"}, {"frequency_cm-1": 358, "symmetry": "A1 (∥ c)", "relative_intensity": 9, "raman_active": true, "kinetic_energy": "Mo 62%, Se 38%", "motion": "stretches Mo–Se"}, {"frequency_cm-1": 359, "symmetry": "A1 (∥ c)", "relative_intensity": 0, "raman_active": true, "kinetic_energy": "Mo 62%, Se 38%", "motion": "stretches Mo–Se"}, {"frequency_cm-1": 368, "symmetry": "E (⊥ c)", "relative_intensity": 25, "raman_active": true, "kinetic_energy": "S 60%, Mo 40%", "motion": "stretches Mo–S"}, {"frequency_cm-1": 408, "symmetry": "A1 (∥ c)", "relative_intensity": 0, "raman_active": true, "kinetic_energy": "S 100%", "motion": "stretches Mo–S"}, {"frequency_cm-1": 457, "symmetry": "A1 (∥ c)", "relative_intensity": 5, "raman_active": true, "kinetic_energy": "S 60%, Mo 40%", "motion": "stretches Mo–S"}]}, "ground_state": {"method": "r²SCAN+rVV10", "program": "dft", "energy_above_hull_meV_per_atom": 20, "magnetic_order": "none"}, "notes_on_the_results": {"notes": ["The Born charges, as means over directions and each element's atoms, are −1.10 for Mo, 0.65 for Se and 0.34 for S. A line's dipole needn't follow from the mean Born charges, since their principal values run from −1.68 to −0.49 for Mo and from 0.26 to 0.84 for Se.", "The lowest vibration at Γ, at 5 cm⁻¹, is too near zero to tell whether the crystal would distort.", "In this method a strain lowers the structure's energy, so it is mechanically unstable, and these values are for it undistorted.", "The remaining notes are on the crystal's structure and ground state.", "The crystal lies 20 meV per atom above another structure of this formula, one from our own calculations in space group Cmcm.", "At its size, the gap in r²SCAN+rVV10 is typically 20 to 40% too narrow, by our tests, and can be under half the real one."]}, "run_times": {"this_property": ["r²SCAN+rVV10 finite-difference Γ-point phonons with their ground state (9 atoms, 288 k-points): 1.7 min on 16 vCPUs (AMD EPYC).", "r²SCAN DFPT permittivity and Born charges with their ground state (9 atoms, 288 k-points, further k-points of its own for the field's response): 33 s on 16 vCPUs (AMD EPYC).", "Together these used 36 vCPU-minutes."]}}